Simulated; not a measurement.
{"formula": "K2O", "space_group": "Fm-3m", "property": "band gap under pressure", "method": {"name": "r²SCAN, from cells of slightly less and more volume with the shape and atoms relaxed, at 0 K", "program": "dft", "known_error": "In our tests of r²SCAN on nine mostly stiff crystals without moments, the gap's dE/d ln V was on average 1.0 eV from the measured one and its dE/dP 7 meV per GPa, though a soft crystal's error per GPa can be many times that."}, "notes": ["The remaining notes are on the crystal's structure and ground state.", "The gap in r²SCAN is typically 20 to 30% too narrow, by our tests."], "structure": {"cell": {"a": 6.363}, "sites": [["K", "8c", 0.25, 0.25, 0.25], ["O", "4a", 0, 0, 0]], "relaxed_in": "r²SCAN", "starting_structure": "a measured one from the Crystallography Open Database"}, "values": {"gap_slope_with_pressure_meV_per_GPa": 106, "gap_slope_with_log_volume_eV": -3.45, "least_direct_gap_slope_with_log_volume_eV": -4.92, "hydrostatic_bulk_modulus_GPa": 32.5}, "ground_state": {"method": "r²SCAN", "program": "dft", "energy_above_hull_meV_per_atom": 0, "band_gap_eV": 2.25, "magnetic_order": "none"}, "notes_on_the_results": {"notes": ["With 2% less and more volume (steps of 0.02 in ln V), and the shape and atoms relaxed, the pressure changes by +0.68 and −0.62 GPa, which is a bulk modulus of 32.5 GPa.", "The r²SCAN gap changes by +70 meV when squeezed and by −68 meV when stretched, so dE/d ln V is −3.45 eV and dE/dP is 106.0 meV per GPa.", "The least direct gap changes by +100 meV when squeezed and by −97 meV when stretched, so its dE/d ln V is −4.92 eV and its dE/dP is 151.5 meV per GPa."]}, "run_times": {"this_property": ["r²SCAN relaxation in a fixed cell, 3 runs (3 atoms, 9×9×9 k-mesh, 1 step): 5 s each on 4 vCPUs (AMD EPYC), summing to 15 s.", "r²SCAN single point with band energies, 3 runs (3 atoms, 5×5×5 k-mesh, bands at 33 k-points): 4 to 5 s each on 4 vCPUs (AMD EPYC), summing to 13 s.", "Together these used 1.9 vCPU-minutes."]}}